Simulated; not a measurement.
{"formula": "Sr2Cu(OH)6", "space_group": "P2_1/c", "property": "refractive index and optical absorption", "method": {"name": "r²SCAN by independent particles, moved to HSE06's gap, without excitons, local fields, phonons or spin–orbit coupling", "program": "dft", "known_error": "We have no test on magnets, and in our tests on 54 other crystals with direct gaps over 1.2 eV, it missed the refractive index measured below the gap by 3% on average."}, "notes": ["The onsets share the error of HSE06's gap. In our tests on nine magnetic oxides of copper, HSE06's gap was always wider than the measured one, by 1.4 eV on average.", "Coordinates of k are in the reciprocal axes of the conventional cell.", "The remaining notes are on the crystal's structure and ground state.", "r²SCAN can choose the wrong magnetic order, or give one to a crystal that really has none."], "caution": "Some of these results are doubtful; see the notes after them.", "structure": {"cell": {"a": 5.749, "b": 6.198, "c": 9.673, "beta": 124.34}, "sites": [["Sr", "4e", 0.2888, 0.076, 0.7486], ["Cu", "2a", 0, 0, 0], ["O", "4e", 0.1268, 0.0327, 0.2347], ["O", "4e", 0.1985, 0.7245, 0.0463], ["O", "4e", 0.4434, 0.2374, 0.0648], ["H", "4e", 0.2707, 0.5777, 0.7998], ["H", "4e", 0.2864, 0.7258, -0.0156], ["H", "4e", 0.3174, 0.1651, 0.4748]], "relaxed_in": "r²SCAN", "starting_structure": "a measured one from the Crystallography Open Database"}, "values": {"refractive_index_at_long_wavelengths": 1.67, "electronic_permittivity": 2.78, "refractive_index_at_589_nm": 1.68, "refractive_index_at_589_nm_by_polarisation": {"at 19° from a": 1.67, "along b": 1.68, "at 15° from c": 1.7}, "birefringence_at_long_wavelengths": 0.032, "birefringence_at_589_nm": 0.036, "abbe_number": 59, "onset_of_direct_absorption_at_1_per_μm_eV": 4.43, "onset_above_band_gap_eV": 0.05, "onset_of_direct_absorption_at_10_per_μm_eV": 6.23, "direct_absorption_at_589_nm_per_μm": 0, "efficiency_of_an_ideal_solar_cell_0.5_μm_thick_by_direct_absorption_percent": 0.0}, "ground_state": {"method": "r²SCAN", "program": "dft", "energy_above_hull_meV_per_atom": 0, "magnetic_order": "antiferromagnetic", "kind_of_order_is_decided_in_this_method": false}, "notes_on_the_results": {"notes": ["Every transition is moved up by 2.42 eV, which makes the least direct gap 4.42 eV, as in HSE06. The band gap in HSE06 is 4.39 eV, and without phonons nothing is absorbed between the two.", "The transition across r²SCAN's least direct gap, at the zone-boundary point k = (0.5, 0.5, −0.5), is forbidden or nearly so: its Kane energy 2|p|²/m is under 0.01 eV. No transition at that point up to 3.0 eV higher has a mean Kane energy of 1 eV.", "Some polarisation reaches 1 per μm at 4.43 eV, but from 4.86 to 5.18 eV none does, and only at 5.25 eV do they all. The first polarisation lies along c and the last at 9° from c, 7° apart. In between, the strongest absorption falls back to 0.00 per μm, at 5.02 eV.", "Up to 11 eV, the mean ε₂, smoothed, has peaks of 0.70 at 6.4 eV and 2.0 at 7.2 eV.", "The shift exceeds the gap that it corrects, so the strength of the absorption near the edge is uncertain. Where that absorption is strong, the index is uncertain too, even at long wavelengths. In a magnet one shift for all transitions is crude, and those within an ion's own shell, which colour many such crystals, are missing.", "A weaker band lies below the main absorption, and the onset at 1 per μm may be either's.", "The remaining notes are on the crystal's structure and ground state.", "The magnetic order is undecided, since the lowest states are too close to rank with confidence.", "The gap depends on the order: in r²SCAN and on the same k-points, another state, with a net moment of 1.0 μB per formula unit, has a gap that is 0.14 eV narrower.", "Without a U, the gap in r²SCAN of a compound with moments on an open d shell can be several times too narrow."]}, "run_times": {"this_property": ["HSE06 single point with band energies (30 atoms, 30 k-points, bands at 7 k-points, spin-polarised): 74 s on 16 vCPUs (Intel Xeon).", "r²SCAN single point with independent-particle optics, 2 runs (30 atoms, 140 k-points, spin-polarised): 68 s (1 k-point for the optics, 59 empty bands) and 23 min (91 empty bands) on 16 vCPUs (AMD EPYC).", "Together these used 6.6 vCPU-hours."]}}